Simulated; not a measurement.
{"formula": "FrRb2Au3P2", "space_group": "R-3m", "property": "spin–orbit splittings at the band edges", "method": {"name": "r²SCAN with spin–orbit coupling", "program": "dft", "known_error": "In our tests on 11 semiconductors with no atom heavier than tellurium, r²SCAN's split-off energies were typically 5% under the measured ones (in Carrier and Wei, arXiv:cond-mat/0403409), while its gaps are usually too narrow, and its spin splittings have had only one test against measurement (Sakano et al., arXiv:1205.3005)."}, "notes": ["The bands, and so the gap, were made self-consistent with spin–orbit coupling, with no atom moved.", "The crystal has an inversion, which with time reversal keeps every level twofold, so no band's spins are split.", "Coordinates of k are in the reciprocal axes of the conventional cell.", "The remaining notes are on the crystal's structure and ground state.", "Nearly all the compounds of Fr from which the hull is built are copies of like elements' compounds, so a missing competing phase is likelier than usual.", "The gap in r²SCAN+rVV10 is typically 20 to 30% too narrow, by our tests."], "values": {"r²SCAN_gap_without_the_coupling_eV": 1.48, "r²SCAN_gap_with_the_coupling_eV": 1.38, "valence_top_at": "zone-boundary point k = (0, 0.5, 1)", "conduction_bottom_at": "zone-boundary point k = (0, 0, 1.5)", "valence_spin_splitting_meV": 0, "valence_spin_splitting_coefficient_α_eV_Å": 0, "conduction_spin_splitting_meV": 0, "conduction_spin_splitting_coefficient_α_eV_Å": 0}, "structure": {"cell": {"a": 6.32, "c": 20.272}, "sites": [["Fr", "3a", 0, 0, 0], ["Rb", "6c", 0, 0, 0.4123], ["Au", "9d", 0.5, 0, 0.5], ["P", "6c", 0, 0, 0.2435]], "relaxed_in": "r²SCAN+rVV10", "starting_structure": "a guess, made by putting other elements into another crystal's structure, with its cell estimated from like compounds, by learned potentials and a fit to DFT's volumes"}, "ground_state": {"method": "r²SCAN+rVV10", "program": "dft", "energy_above_hull_meV_per_atom": 0, "magnetic_order": "none"}, "notes_on_the_results": {"notes": ["Without the coupling, neither edge is a threefold level that lies clear of the other bands, so no split-off energy is given."]}, "run_times": {"this_property": ["r²SCAN single point, 2 runs (8 atoms): 7 s (50 k-points) and 13 s (196 k-points) on 4 vCPUs (AMD EPYC).", "r²SCAN single point with band energies, 3 runs (8 atoms, 50 k-points): from 8 s (bands at 7 k-points) to 16 s (bands at 35 k-points) on 4 vCPUs, summing to 37 s.", "r²SCAN+SOC single point with band energies (8 atoms, 50 k-points, with a search for the band edges over many further k-points): 75 s on 16 vCPUs (AMD EPYC).", "Together these used 24 vCPU-minutes."]}}